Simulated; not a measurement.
{"formula": "Rb2OsBr4Cl2", "space_group": "C2/m", "property": "refractive index and optical absorption", "method": {"name": "r²SCAN+rVV10 by independent particles, moved to HSE06's gap, without excitons, local fields, phonons or spin–orbit coupling", "program": "dft", "known_error": "We have no test on magnets, and in our tests on 54 other crystals with direct gaps over 1.2 eV, it missed the refractive index measured below the gap by 3% on average."}, "notes": ["Spin–orbit coupling, which is left out, may change the gap and this spectrum.", "The onsets share the error of HSE06's gap. In our one test on a magnet of a 4d or 5d metal HSE06's gap was about 2 eV wider than the measured one, and in 44 magnetic insulators of 3d metals it missed by 0.7 eV on average.", "The remaining notes are on the crystal's structure and ground state.", "Without a U, the gap in r²SCAN+rVV10 of a compound with moments on an open d shell can be several times too narrow.", "The magnetic orders were compared without spin–orbit coupling, which is strong on Os, and can change which is lowest.", "r²SCAN+rVV10 can choose the wrong magnetic order, or give one to a crystal that really has none."], "caution": "Some of these results are doubtful; see the notes after them.", "values": {"refractive_index_at_long_wavelengths": 2.01, "electronic_permittivity": 4.05, "refractive_index_at_589_nm": 2.18, "refractive_index_at_589_nm_by_polarisation": {"along b": 2.12, "at 26° from a": 2.12, "at 15° from c": 2.33}, "birefringence_at_long_wavelengths": 0.035, "birefringence_at_589_nm": 0.217, "abbe_number": null, "onset_of_direct_absorption_at_1_per_μm_eV": 2.04, "onset_above_band_gap_eV": 0.49, "onset_of_direct_absorption_at_10_per_μm_eV": 2.66, "direct_absorption_at_589_nm_per_μm": 3.7, "efficiency_of_an_ideal_solar_cell_0.5_μm_thick_by_direct_absorption_percent": 16.4}, "structure": {"cell": {"a": 12.26, "b": 7.265, "c": 6.121, "beta": 101.01}, "sites": [["Rb", "4i", 0.3522, 0, 0.2248], ["Os", "2a", 0, 0, 0], ["Br", "8j", 0.1049, 0.245, 0.2455], ["Cl", "4i", 0.1356, 0, 0.7874]], "relaxed_in": "r²SCAN+rVV10", "starting_structure": "a calculated one from the Alexandria database"}, "ground_state": {"method": "r²SCAN+rVV10", "program": "dft", "energy_above_hull_meV_per_atom": 31, "magnetic_order": "antiferromagnetic"}, "notes_on_the_results": {"notes": ["Every transition is moved up by 1.09 eV, which makes the least direct gap 1.58 eV, as in HSE06. The band gap in HSE06 is 1.55 eV, and without phonons nothing is absorbed between the two.", "The transition across r²SCAN+rVV10's least direct gap is forbidden or nearly so: its Kane energy 2|p|²/m is under 0.01 eV. No transition at that point up to 3.0 eV higher has a mean Kane energy of 1 eV.", "Direct absorption that is under 1 per μm, but can still matter in a thick piece, begins at the least direct gap of 1.58 eV.", "Some polarisation reaches 1 per μm at 1.58 eV, and each has done so by 2.06 eV. But they don't all reach it at once until 2.62 eV.", "Up to 9 eV, the mean ε₂, smoothed by 0.1 eV, has 5 peaks, of which the lowest in energy and the most prominent are 0.36 at 2.1 eV, 2.4 at 2.7 eV, 3.3 at 5.4 eV and 3.5 at 7.6 eV.", "Light of 589 nm lies above the direct gap, so the index there is the real part of a complex one, which we haven't tested and which can change fast with the wavelength. The mean index rises by 0.2909 from 656 to 486 nm, for an Abbe number of 4.0, which doesn't count, since the crystal absorbs at or near those wavelengths.", "Sunlight (AM1.5G) offers 27.3 mA/cm² above the band gap of 1.55 eV, of which a film 500 nm thick on a mirror, with no reflection at its front, absorbs 14.4. With only the radiative loss of a perfect absorber with that gap, a film's efficiency would be 16.4%. That is as uncertain as the absorption near the edge.", "The shift exceeds the gap that it corrects, so the strength of the absorption near the edge is uncertain. Where that absorption is strong, the index is uncertain too, even at long wavelengths. In a magnet one shift for all transitions is crude, and those within an ion's own shell, which colour many such crystals, are missing. If p, d or f levels of Os form a band edge, spin–orbit coupling mixes them, which can brighten a weak or forbidden transition, though not one that parity forbids, and can shrink the spread between polarisations.", "The remaining notes are on the crystal's structure and ground state.", "By the formula's charges, its Os has four 5d electrons, and in an octahedron spin–orbit coupling usually leaves such an ion with no moment (J = 0). So the real crystal may well have no moments on Os, and no order of them. In our tests K₂OsBr₆ and Ba₂YIrO₆ kept their moments even with the coupling, though both are really non-magnetic (Warzanowski et al., doi:10.1103/PhysRevB.108.125120, 2023; and Hammerath et al., arXiv:1707.06027, 2017)."]}, "run_times": {"this_property": ["HSE06 single point with band energies (18 atoms, 18 k-points, bands at 7 k-points, spin-polarised): 1.7 min on 16 vCPUs (Intel Xeon).", "r²SCAN+rVV10 single point with independent-particle optics (18 atoms, 72 k-points, 36-point k-mesh for the optics, 180 bands, k·p interpolation between the k-points, spin-polarised): 37 s on 16 vCPUs (AMD EPYC).", "r²SCAN+rVV10 single point with independent-particle optics (18 atoms, 72 k-points, 1 k-point for the optics, 34 empty bands, spin-polarised): 59 s on 16 vCPUs (Intel Xeon).", "Together these used 53 vCPU-minutes."]}}